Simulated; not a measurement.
{"formula": "AgCuSn2Te4", "space_group": "Fmm2", "property": "band gap", "method": {"name": "HSE06, without phonons or spin–orbit coupling, but for the values that name the coupling", "program": "dft", "known_error": "In our tests HSE06 closed several narrow gaps, of up to 0.3 eV, and an optical one of 0.75 eV. A zero can also be false where the real crystal has a lower symmetry."}, "notes": ["The calculation keeps the crystal's symmetry, so it could miss a gap that needs orbitals or charges to order, or atoms to pair.", "The remaining notes are on the crystal's structure and ground state.", "r²SCAN+rVV10 puts Cu's and Ag's filled d levels too high, so such a compound's gap is typically 0.6 to 1.1 eV too narrow, and can close."], "values": {"band_gap_eV": 0.0, "band_gap_with_spin_orbit_eV": 0.0}, "structure": {"cell": {"a": 8.866, "b": 10.718, "c": 10.409}, "sites": [["Ag", "4a", 0, 0, 0], ["Cu", "4a", 0, 0, 0.5017], ["Sn", "8b", 0.25, 0.25, 0.2394], ["Te", "8c", 0, 0.2328, 0.4162], ["Te", "8d", 0.2365, 0, 0.6409]], "relaxed_in": "r²SCAN+rVV10", "starting_structure": "a calculated one from the Alexandria database"}, "ground_state": {"method": "r²SCAN+rVV10", "program": "dft", "energy_above_hull_meV_per_atom": 109, "band_gap_eV": 0.0, "band_gap_with_spin_orbit_eV": 0.0, "magnetic_order": "none"}, "notes_on_the_results": {"notes": ["The valence and conduction bands overlap, by at least 0.61 eV.", "When HSE06 is made self-consistent with spin–orbit coupling, any gap is still under 0.05 eV."]}, "run_times": {"this_property": ["HSE06 single point with band energies (8 atoms, 4×4×4 k-mesh, bands at 6 k-points): 72 s on 16 vCPUs (Intel Xeon).", "HSE06 single point (8 atoms, 4×4×4 k-mesh): 35 s on 16 vCPUs (Intel Xeon).", "HSE06+SOC single point with band energies (8 atoms, 4×4×4 k-mesh, bands at 3 k-points): 5.2 min on 32 vCPUs (Intel Xeon).", "Together these used 3.3 vCPU-hours."]}}